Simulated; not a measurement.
{"formula": "GdRhIn2", "space_group": "Cmcm", "property": "surface energy and work function", "of": {"face": "(1 0 0)", "termination": "GdRhIn2, with GdRhIn2 at 2.21 Å beneath it as cut"}, "method": {"name": "r²SCAN on a slab", "program": "dft", "known_error": "In our r²SCAN tests on four faces of Fe and Ni, work functions were 0.25 to 1.0 eV too low, and Fe's mean surface energy matched measurement; other magnets' are untested."}, "notes": ["The slab was started in the crystal's magnetic order, and no other was tried at the face.", "The surface stress is rough: in our test on one face of a metal, it went from 0.8 to 1.9 N/m with the mesh and the thickness.", "The moments are sizes, for each element's outermost atoms, however deep those lie. Each is within a sphere whose radius is about 0.4 of its atom's shortest bond, so a change in that bond at the face changes the value by that alone.", "The cut breaks 20.2 Gd–In (3.31 to 3.46 Å), 10.1 Rh–In (2.78 Å), 5.0 Gd–Rh (3.14 Å) and 5.0 In–In (3.17 Å) bonds per nm², for the two new faces together.", "The slab is bare and stoichiometric. A learned potential (PET-OMat, with Tb for Gd) chose its cut and starting positions, from which r²SCAN relaxed it. A reconstruction may have been missed, and no other thickness was tried.", "The remaining notes are on the crystal's structure and ground state.", "r²SCAN can choose the wrong magnetic order in a metal."], "values": {"surface_energy_J_per_m2": 1.24, "work_function_eV": 4.03, "tensile_surface_stress_averaged_over_directions_N_per_m": 1.6, "outer_atoms_move_out_from_slab_middle_A": {"Gd": -0.17, "Rh": -0.14, "In": 0.1}, "moment_within_spheres_of_topmost_atoms_μB": {"Gd": 7.08}, "their_moment_within_spheres_in_the_crystal_μB": {"Gd": 7.1}}, "structure": {"cell": {"a": 4.412, "b": 10.176, "c": 7.794}, "sites": [["Gd", "4c", 0, 0.0671, 0.25], ["Rh", "4c", 0, 0.7874, 0.25], ["In", "8f", 0, 0.355, 0.0507]], "relaxed_in": "r²SCAN", "starting_structure": "a calculated one from the Materials Project", "slab": {"atoms": 40, "thickness_A": 11.0, "surface_cell": {"a": 7.79, "b": 10.18, "gamma": 90.0}}}, "ground_state": {"method": "r²SCAN", "program": "dft", "energy_above_hull_meV_per_atom": 0, "magnetic_order": "ferromagnetic"}, "run_times": {"this_property": ["The learned potential PET-OMat, first guess at the structure, which DFT may not use (8 atoms): 9 s on 4 vCPUs (AMD EPYC).", "The learned potential PET-OMat, screening and relaxations of candidate slabs, 3 runs (at most 96 atoms): from 28 s (1 face) to 2.7 min (14 faces) on 16 vCPUs (AMD EPYC), summing to 3.7 min.", "r²SCAN relaxation in a fixed cell, 3 runs (spin-polarised, cell with vacuum): from 53 s (16 atoms, 81 k-points, 4 steps) to 96 s (40 atoms, 20 k-points, 5 steps) on 16 vCPUs (AMD EPYC), summing to 3.7 min.", "r²SCAN single point, 6 runs (spin-polarised): from 27 s (8 atoms, 1,183 k-points) to 2.0 min (40 atoms, 42 k-points, cell with vacuum) on 16 vCPUs (AMD EPYC), summing to 5.7 min.", "Together these used 3.5 vCPU-hours.", "These runs were for 3 cuts of its faces together."]}}